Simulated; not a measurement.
{"film": "amorphous Ga–Zn oxide (Ga:Zn = 2:1)", "defect": "one H in an oxygen vacancy", "method": "Plane-wave PAW DFT in VASP 6.6.1, with the potentials In_d, Ga_d_GW, Zn, O and H, at 450 eV, in a periodic amorphous cell of about 72 metal atoms, made self-consistent at the one k-point (¼, ¼, ¼). Each run begins with a rough one in PBEsol, which in a charged cell gives a BRMIX warning, as it starts from neutral atoms. Every run is a single point at a structure that r²SCAN relaxed in our DFT code, in a cell that a learned potential had quenched. A defect's structure is a minimum from a search about one site. It needn't be the lowest there, nor its charge the stable one. The cell has one defect for about 100 O, and a uniform background cancels any charge. Its O are matched to the perfect film's by the least movement, which also names any vacant site, and a distance from the defect is from the nearest of that site and its H. r²SCAN and LAK are meta-GGAs, and HSE06 is a screened hybrid. A shift is a core electron's binding energy, as XPS sees it, less its element's mean in the perfect cell. An initial-state shift has no hole, and is that of the depth of r²SCAN's 1s level, for the metals too. A shift with the hole comes from the cost in total energy of taking an electron from one atom's O 1s, In 3d, Ga 2p or Zn 2p shell and out of the cell, while the valence electrons relax, without spin, and the atoms and the other core electrons are held. That cost less the 1s level's depth is set against its mean over eight O, or two atoms of that metal, drawn at random from the perfect cell, and the difference is added to the initial-state shift. A defect's cell is aligned with the perfect one on the levels of the half of the atoms that lie furthest from the defect. The atoms described are any hydroxyl's O, the nearest metal to any H on metal and, where electrons are trapped, the nearby metal or pair of metals whose spheres gain most s electrons in r²SCAN. Beside an H, those must also match the metals that hold the electrons in our DFT code. If that leaves no O or no metal, the most changed one is added, which is that within 4 Å whose 1s level the defect moves most, up or down. In, Ga and Zn count as bonded to O within 2.65, 2.35 and 2.5 Å, and to H within 2.45, 2.2 and 2.25, and H to O within 1.3.", "film's_making": "The film is modelled by 8 cubic, periodic and stoichiometric cells of 168 atoms, with no surface and no hydrogen of their own. A learned potential cooled each from a melt, at 10 K/ps from 1,900 to 700 K, at no pressure. r²SCAN relaxed the cells to zero pressure, though a cube keeps a shear stress of about 1 GPa, and aged them: it put a vacancy (neutral, and +2) or a proton at each O, or a hydride beside each metal atom, relaxed, undid that and relaxed again, and kept any form that was over 0.04 eV lower with no O–O or metal–metal bond. A wider search can still find lower ones. A sputtered or ALD film isn't made so, and its structure may differ.", "known_errors": "An initial-state shift can have the wrong sign beside a defect: in our first 450 or so defects, r²SCAN's hole added 0.4 to 1.0 eV at a hydroxyl, and took 0.3 to 1.0 eV from a metal with trapped electrons, 0.2 ± 0.1 from a hydride's metal and 0.1 ± 0.2 from an O beside a vacancy. Beside a charged defect that was alone, with no free carriers, the shifts would be roughly 0.2 eV higher for each positive charge and lower for each negative one, which can be 100% of them, and that isn't added. The few drawn atoms leave the zero of the shifts with a hole unsure by about 0.04 eV, or 8% of a shift of 0.5 eV. In five defects' cells, a cutoff of 600 eV or four k-points moved r²SCAN's shifts by at most 0.01 eV, or 2% of their mean size. Between gases, such shifts were within about 5% of those of PySCF with all electrons, though each metal had only two or three gases. No larger cell was tried, and no second code has repeated a film.", "lab_check": "Against hydroxyls' measured O 1s shifts in eight crystalline hydroxides and oxyhydroxides, r²SCAN's were 14% (0.16 eV) off on average, mostly too small, which passes our bar of 25%. LAK's and HSE06's were 12% off. In amorphous InGaZnO₄, ZnGa₂O₄ and ZnAl₂O₄, seven separations of O 1s from a metal's line, less the same in that metal's own oxide, were 92% (0.23 eV) off in r²SCAN, which misses that bar, though the sources themselves scatter by 0.1 to 0.3 eV. The shifts of metal–metal bonds in GaSe and InSe had the right sign and were 33% too small, but are too few for a test. No shift at a vacancy or a hydride was checked.", "series": "XPS shifts: single H atoms in oxygen vacancies in amorphous Ga–Zn oxide (Ga:Zn = 2:1)", "cell": {"name": "cell 3, site 167", "atoms_with_no_defect": "Ga48 Zn24 O96", "side_Å": 12.69, "film's_density_g/cm³": 5.08}, "charge": "+1", "hydrogen_is": "H on metal", "metals_about_the_vacant_site_in_the_perfect_film": "Ga3", "atoms_within_4_Å_of_the_defect_or_described_below,_by_their_numbers_in_this_cell,_xyz_in_Å": "the vacant site: 0.11 0.00 0.20; H 167: 0.00 0.00 0.00; Ga 14: -1.08 1.21 -0.35; Ga 26: 0.99 -0.98 -1.18; O 120: -0.05 2.48 -1.23; O 99: 0.97 -2.60 -0.25; O 162: -1.90 0.73 -1.95; O 74: 0.23 1.38 2.67; O 97: 1.16 0.25 -2.63; Ga 1: 0.72 -0.34 3.05; O 133: 2.88 -0.61 -0.62; O 155: -0.36 -1.83 -2.30; O 127: -2.07 2.11 0.91; O 116: 2.27 -0.91 2.37; O 150: -0.68 -1.49 2.95; Zn 68: -0.28 1.54 -2.94; O 126: -3.37 -0.19 0.33; Ga 45: 1.15 2.82 1.91; O 102: 2.60 2.50 0.80; Zn 62: 3.61 0.72 0.56; Zn 61: -0.66 -3.45 -1.33; Ga 18: -3.57 0.18 -1.50", "atoms": [{"line": "O 1s of atom 74", "is": "the most changed O within 4 Å", "neighbours_(and_how_many_O_each_metal_has)": "Ga at 1.83 Å (4 O), Ga at 1.87 Å (4 O), Zn at 1.97 Å (4 O)", "from_the_defect_Å": 2.84, "in_the_perfect_film": "Ga at 1.85 Å (4 O), Ga at 1.85 Å (4 O), Zn at 1.98 Å (4 O)", "moved_from_there_Å": 0.2, "initial-state_shift_in_r²SCAN_eV": 0.48, "of_which_the_change_from_the_perfect_film_eV": 0.48, "shift_with_the_hole_eV": {"r²SCAN": 0.48, "LAK": 0.51, "HSE06": 0.51}}, {"line": "Ga 2p of atom 14", "is": "the nearest metal to an H on metal", "neighbours": "O at 1.84, 1.86 and 1.86 Å; H at 1.66 Å; nearest metal Zn at 2.73 Å", "from_the_defect_Å": 1.66, "in_the_perfect_film": "O at 1.82, 1.84, 1.86 and 1.86 Å; nearest metal Zn at 2.72 Å", "moved_from_there_Å": 0.08, "initial-state_shift_in_r²SCAN_eV": 0.43, "of_which_the_change_from_the_perfect_film_eV": 0.57, "shift_with_the_hole_eV": {"r²SCAN": 0.25, "LAK": 0.26, "HSE06": 0.24}}], "other_atoms_within_4_Å": {"columns": "the atom (and its neighbours), its distance from the defect in Å, its initial-state shift in r²SCAN, and the change in that from the perfect film, in eV", "rows": ["Ga 26 (4 O and 1 H, was 5 O) 1.83 0.39 0.57", "O 120 (Ga2Zn) 2.77 -0.11 0.17", "O 99 (Ga2Zn) 2.78 -0.16 0.21", "O 162 (Ga2Zn) 2.82 -0.19 0.10", "O 97 (Ga2Zn) 2.89 -0.13 0.09", "Ga 1 (4 O) 2.94 0.01 0.41", "O 133 (Ga2Zn) 2.95 0.18 0.16", "O 155 (Ga2Zn) 2.96 -0.41 0.16", "O 127 (Ga3) 3.09 0.21 0.20", "O 116 (Ga2) 3.20 -0.09 0.28", "O 150 (GaZn2) 3.23 -0.19 0.26", "Zn 68 (4 O) 3.33 0.27 0.10", "O 126 (Ga3) 3.39 -0.44 0.07", "Ga 45 (4 O) 3.46 0.33 0.24", "O 102 (Ga2Zn2) 3.58 0.35 0.07", "Zn 62 (4 O) 3.58 0.35 -0.03", "Zn 61 (4 O) 3.76 -0.25 0.09", "Ga 18 (4 O) 3.88 -0.17 0.05"]}, "initial-state_shifts_in_r²SCAN_of_the_cell's_95_O": {"mean_change_from_the_perfect_film_of_the_12_within_4_Å_eV": 0.19, "greatest_eV": {"here": 1.13, "at_the_same_sites_in_the_perfect_film": 1.07}, "number_over_+0.8_eV": {"here": 5, "at_the_same_sites_in_the_perfect_film": 4}}, "rough_addition_to_the_shifts_beside_the_defect_if_it_were_alone,_with_no_background_or_free_carriers,_as_a_point_charge_in_the_film's_calculated_static_permittivity_eV": 0.25, "mean_seconds_for_one_hole_on_16_vCPUs,_with_the_last_two_starting_from_r²SCAN's_orbitals": {"the start in PBEsol": 274, "r²SCAN": 338, "LAK": 384, "HSE06": 3089}, "run_times": ["r²SCAN ground state, with core levels and field gradients, in VASP, 2 runs (168 atoms): 548 to 660 s each on 16 vCPUs (Intel Xeon).", "single points with a core hole in r²SCAN, then LAK, then HSE06, in VASP, 2 runs (168 atoms): 3,316 to 4,858 s each on 16 vCPUs (AMD EPYC, Intel Xeon).", "LAK ground state, with core levels and field gradients, in VASP (168 atoms): 792 s on 16 vCPUs (AMD EPYC).", "HSE06 ground state, with core levels and field gradients, in VASP (168 atoms): 3,730 s on 16 vCPUs (AMD EPYC)."]}